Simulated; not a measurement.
{"formula": "C12H6Li2O4", "space_group": "P2_1/c", "property": "point defect", "of": {"defect": "Cl on O's site", "site": ["O", "4e", 0.0776, 0.0351, 0.6913]}, "method": {"name": "r²SCAN+rVV10 supercell at one k-point, searched from several starting structures in PBEsol, relaxed in VASP, given its energies by single points in our DFT code, corrected for its size, and set against HSE06's band edges", "program": "VASP 6.6.1 for the supercells' structures, with our DFT code for their energies, our DFT code for the band edges and the permittivity, and pydefect 0.10.1 for the correction", "known_error": "Twenty donors' levels were 0.15 eV from measured ones on average, but the seven deeper than 0.1 eV were 0.4 off and the worst 1.4; formation energies were 0.5 eV off for Schottky and Frenkel pairs, nearly all in halides, and a like calculation of neutral oxygen vacancies was 0.8 eV off. All those tests but the oxygen vacancies' had VASP's energies for the supercells, and not our DFT code's. The cells weren't relaxed again in our DFT code, which would usually change the energies only slightly. A capture's relaxation and emission peak are more sensitive to that."}, "notes": ["The remaining notes are on the crystal's structure and ground state.", "The gap in r²SCAN+rVV10 is typically 20 to 30% too narrow, by our tests."], "caution": "Some of these results are doubtful; see the notes after them.", "structure": {"cell": {"a": 10.192, "b": 5.347, "c": 8.355, "beta": 100.76}, "sites": [["Li", "4e", 0.014, 0.1144, 0.147], ["H", "4e", 0.2732, 0.1774, 0.208], ["H", "4e", 0.2979, 0.6449, 0.4416], ["H", "4e", 0.497, 0.0545, 0.1673], ["C", "4e", 0.1401, 0.611, 0.1127], ["C", "4e", 0.2713, 0.5258, 0.0759], ["C", "4e", 0.3281, 0.2032, 0.6391], ["C", "4e", 0.3415, 0.6792, 0.9892], ["C", "4e", 0.4533, 0.2288, 0.1177], ["C", "4e", 0.4711, 0.6146, 0.9668], ["O", "4e", 0.0776, 0.0351, 0.6913], ["O", "4e", 0.1005, 0.6716, 0.5683]], "relaxed_in": "r²SCAN+rVV10", "starting_structure": "a measured one from the Crystallography Open Database"}, "values": {"host_band_gap_eV": 3.26, "stable_charges": [1, 0], "further_charges_may_be_stable": true, "transition_levels": [{"charges": "+1/0", "above_valence_band_eV": 1.81, "below_conduction_band_eV": 1.45}], "formation_energy_with_fermi_level_at_valence_band_top_eV": {"+1": 0.89, "0": 2.7}, "formation_energy_with_fermi_level_in_mid_gap_eV": 2.52, "growth_for_these_energies": {"chemical_potentials_from_elements_at_0_K_eV": {"Cl": -2.12, "O": -2.56}, "in_equilibrium_with": ["the phases into which the crystal would decompose, in its place", "elemental C", "solid CH₄ from the Materials Project", "solid H₂O from the Materials Project", "solid Li₂CO₃ from the Materials Project", "solid LiCl·2H₂O (structure by analogy)"]}, "unpaired_electrons": {"+1": 0, "0": 1}, "capture_of_a_carrier": {"charge_before": 0, "captures": "hole", "zero_phonon_line_eV": 1.81, "relaxation_energy_eV": 0.36, "mean_phonon_energy_meV": 138, "huang_rhys_factor": null, "classical_barrier_to_nonradiative_capture_eV": null, "emission_peak_if_radiative_eV": 1.45, "emission_width_at_300_K_eV": 0.53}}, "ground_state": {"method": "r²SCAN+rVV10", "program": "our DFT code", "energy_above_hull_meV_per_atom": 140, "magnetic_order": "none"}, "notes_on_the_results": {"notes": ["Charges from +1 to −1 were calculated, in a supercell of 96 atoms whose images lie 9.9 Å apart. There, at one mean-value k-point, away from Γ, VASP relaxed ten defect structures with PBEsol, and then, with r²SCAN+rVV10, the best at each charge that the defect held. A relaxation stops, often at its first step in the second functional, once it is predicted to gain under 4 meV more in the first or 8 meV in the second, and that gain is counted. One that runs out of steps may have up to 50 meV left. The size correction (after Kumagai and Oba) uses a static permittivity of 3.3 to 5.7 by axis. Of two sites it is on the one that is lowest at a charge of +1, by 0.13 eV in PBEsol. Its other charges were started only there, and on another site its levels may differ.", "Aligned by the mean electrostatic potential, HSE06's valence-band top lies 0.28 eV below r²SCAN+rVV10's, and its conduction-band bottom 0.34 eV above r²SCAN+rVV10's, whose gap is 2.64 eV with the supercell's settings. Unless it is said below, a deep level stays put while those edges move, so its depth changes by that edge's shift.", "The formation energies and levels are from single points in our DFT code with r²SCAN+rVV10, at the same k-point, on the structures that VASP relaxed: the perfect cell's and the defect's at charges of +1, 0 and −1. The elements' energies are our DFT code's too, as the chemical potentials are. The structures, the spins, the orbitals that decide which states count and the relaxation that follows a capture are VASP's. So are r²SCAN's own gap and band edges above.", "At a charge of +1, it has 1 C at 1.78 Å, where O had 1 C at 1.27 Å, and lies 0.4 Å off the site. At a charge of 0, with one unpaired electron and 48% of the atoms' spin on two C and one O, it has 1 C at 1.82 Å, where O had 1 C at 1.27 Å, and lies 0.4 Å off the site.", "By these energies the crystal can't form from H₂ and O₂ at 1000 K and 1 bar (−0.71 eV for H and −1.10 eV for O), so, of the growths that its competing phases allow, the one that needs the least of those gases is taken, whether or not it is the best. These energies put the crystal 140 meV per atom above its competing phases of other formulas, so it is taken as level with them, which narrows the chemical potentials' range or fixes them.", "At a charge of 0 the defect can capture a hole from the valence-band top, which frees 1.81 eV. The atoms then move, by 0.8 amu^½ Å in mass-weighted distance, and give 0.36 eV to phonons, so the emission peaks at 1.45 eV. Of that relaxation, 0.14 eV is the correction for the cell's size, mostly for the ions' polarisation beyond it. The motion and its forces are only those within the cell. By the forces that set off that motion, the phonons' mean energy is 138 meV. That makes the band 0.53 eV wide at half its height in the cold, and 0.53 eV at 300 K. The classical barrier to capture and the Huang–Rhys factor are too sensitive to the small forces that were left on the initial structure to be given. Any error in HSE06's gap passes into these energies. Stiff modes rule the phonons' mean energy, so a Huang–Rhys factor made from it would be a lower bound. In our tests in GaN, this method's emission peaks were 0.15 to 0.9 eV too low.", "At a charge of −1 the extra electrons spread widely from each of the search's usual starting structures that settled in PBEsol, whose conduction band lies too low. A DX centre isn't ruled out.", "These numbers aren't settled, and are only for information. With the Fermi level at the valence-band top, the formation energy came out at 6.66 eV at a charge of −1.", "No growth is in equilibrium with so unstable a crystal. Its own atoms' chemical potentials are on average 0.14 eV higher than those that are used, and one element's may be many times that, which would shift the formation energies, but not the levels. The supercell's shape and volume were held, and the strain around this Cl reaches its images, so the formation energies may be too high or too low.", "Only the nearest neighbours are listed, so longer bonds may be left out. HSE06 often makes so wide a gap too narrow, by a few tenths of an eV or, in the widest, by over 2 eV, so levels may lie further from one edge or both than is given, and one just inside the true gap may be missed. The edges' error also passes into the formation energies of charged states, and of those with a shallow or localised carrier.", "The remaining notes are on the crystal's structure and ground state.", "Its volume ends 5% smaller than in the measured structure from which it began."]}, "run_times": {"this_property": ["Our DFT code, r²SCAN single point, 2 runs (48 atoms): 7 s (24 k-points) and 11 s (96 k-points) on 16 vCPUs (AMD EPYC).", "Our DFT code, r²SCAN single point with band energies, 3 runs (48 atoms, 24 k-points): from 14 s (bands at 48 k-points) to 15 s (bands at 74 k-points) on 16 vCPUs (AMD EPYC), summing to 43 s.", "Our DFT code, HSE06 single point with band energies (48 atoms, 30 k-points, bands at 3 k-points): 6.1 min on 16 vCPUs (Intel Xeon).", "Our DFT code, r²SCAN single point with band energies (48 atoms, 50 k-points, bands at 4 k-points): 14 s on 16 vCPUs (Intel Xeon).", "Our DFT code, r²SCAN DFPT Γ-point phonons, permittivity and Born charges with their ground state (48 atoms, 36 k-points, further k-points of its own for the field's response): 3.9 min on 16 vCPUs (Intel Xeon).", "pydefect, finite-size charge corrections, 12 runs: 2 to 4 s each on 4 vCPUs (AMD EPYC), summing to 39 s.", "Our DFT code, r²SCAN+rVV10 single point, 4 runs (96 atoms, 1 k-point): from 17 s to 44 s (both of those: charged cell) on 4 vCPUs (Intel Xeon), summing to 1.9 min.", "Our DFT code, r²SCAN+rVV10 single point with band energies (48 atoms, 50 k-points, bands at 4 k-points): 47 s on 4 vCPUs (Intel Xeon).", "Its runs, timed or not, include those on the perfect crystal, and any on an element, but not those behind its hull of competing phases."]}}